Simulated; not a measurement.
{"formula": "WPt6Cu", "space_group": "P4/mmm", "property": "relaxed structure and formation energy", "method": {"name": "r²SCAN", "program": "our DFT code", "known_error": "On alloys and other crystals with few anions or none in our tests, it missed measured formation enthalpies by 0.05 eV per atom and volumes by 1.5% on average. Its competing phases and elements may have used any of our builds. Put on one zero, their energies agreed within 0.13 meV per atom in nine of ten, but about one magnetic run in fifty ended in another state."}, "notes": ["A learned potential took the relaxation's first steps, and DFT finished it. No distortion of lower symmetry was looked for, except any that an order of spins or orbitals brings, so the crystal may be unstable against one.", "The values with spin–orbit coupling rest on a further run, with no atom moved. All the others leave it out. In our tests on six compounds, our DFT code and VASP differed by 0.01 eV per atom on average in the coupling's effect on the formation energy.", "The hull is built from a list of measured and predicted phases of these elements, in the same method. Most of those were relaxed by a learned potential and then loosely by DFT, which in a few left the potential's cell as it was.", "In our tests the cohesive energies of 22 transition metals missed by 0.4 eV per atom on average, and a compound carries its elements' errors in proportion.", "The states at the Fermi level are averaged over about 0.1 eV.", "A label such as Pt1 counts that element's sites, in the structure's order.", "The formation energy is relative to bcc W, fcc Pt and fcc Cu."], "caution": "Some of these results are doubtful; see the notes after them.", "values": {"formation_energy_eV_per_atom": -0.273, "energy_above_hull_meV_per_atom": 0, "cohesive_energy_eV_per_atom": 6.02, "band_gap_eV": 0.0, "states_at_fermi_level_per_eV_per_atom": 0.54, "unenhanced_sommerfeld_coefficient_mJ_per_K2_per_mol_of_atoms": 1.28, "density_g_per_cm3": 19.84, "volume_Å3_per_atom": 14.83, "magnetic_order": "none", "formation_energy_with_spin_orbit_eV_per_atom": -0.252, "band_gap_with_spin_orbit_eV": 0.0, "states_at_fermi_level_with_spin_orbit_per_eV_per_atom": 0.54, "dimensions_of_bonding": 3, "is_polar": false, "nearest_neighbours_Å": {"Pt–Pt": 2.73, "W–Pt": 2.73, "Pt–Cu": 2.77}, "neighbours": {"W": "12 Pt (8 at 2.73 and 4 at 2.77 Å) [cuboctahedron]", "Pt1": "8 Pt at 2.75 Å, 2 W at 2.77 Å and 2 Cu at 2.77 Å [cuboctahedron]", "Pt2": "8 Pt (2 at 2.73, 4 at 2.75 and 2 at 2.81 Å), 2 W at 2.73 Å and 2 Cu at 2.77 Å [cuboctahedron]", "Cu": "12 Pt at 2.77 Å [cuboctahedron]"}, "shortest_distances_of_other_pairs_Å": {"W–W": 3.87, "Cu–Cu": 3.87, "W–Cu": 3.92}, "lowest_mixture_of_other_formulas": [{"formula": "WPt4", "space_group": "I4/m", "share_of_atoms": 0.469, "formation_energy_eV_per_atom": -0.276, "structure_is_by_analogy": true}, {"formula": "WPt8", "space_group": "I4/mmm", "share_of_atoms": 0.281, "formation_energy_eV_per_atom": -0.208, "structure_is_from": "OQMD"}, {"formula": "PtCu", "space_group": "R-3m", "share_of_atoms": 0.25, "formation_energy_eV_per_atom": -0.184, "structure_is_from": "the Materials Project"}], "energy_above_that_mixture_meV_per_atom": -39}, "structure": {"cell": {"a": 5.539, "c": 3.867}, "sites": [["W", "1a", 0, 0, 0], ["Pt", "2f", 0, 0.5, 0], ["Pt", "4k", 0.2461, 0.2461, 0.5], ["Cu", "1c", 0.5, 0.5, 0]], "relaxed_in": "r²SCAN", "before_relaxation": {"source": "a guess, made by putting other elements into another crystal's structure, and relaxing or resizing it with learned potentials", "space_group": "P4/mmm", "cell": {"a": 5.547, "c": 3.86}, "sites": [["W", "1a", 0, 0, 0], ["Pt", "2f", 0, 0.5, 0], ["Pt", "4k", 0.2485, 0.2485, 0.5], ["Cu", "1c", 0.5, 0.5, 0]]}}, "notes_on_the_results": {"notes": ["Learned potentials relaxed some other structures of this formula and put them higher, and DFT didn't calculate them, so one may still be lower.", "The relaxed crystal is itself among the listed phases, one built by analogy with a form of UPt₆Cu.", "No lower state came from starting with parallel spins."]}, "run_times": {"relaxation_and_ground_state": ["The learned potential PET-MAD, first guess at the structure, which DFT may not use (8 atoms): 7 s on 4 vCPUs (Intel Xeon).", "Our DFT code, r²SCAN single point, 5 runs (8 atoms): from 8 s (300 k-points, light settings) to 12 s (784 k-points) on 4 vCPUs (AMD EPYC), summing to 52 s.", "Our DFT code, r²SCAN relaxation (8 atoms, 300 k-points, 5 steps): 17 s on 4 vCPUs (AMD EPYC).", "Our DFT code, r²SCAN single point with band energies (8 atoms, 350 k-points, bands at 194 k-points): 19 s on 4 vCPUs (AMD EPYC).", "Our DFT code, r²SCAN single point with density of states (8 atoms, 250 k-points, 2,000-point k-mesh for the density of states): 22 s on 4 vCPUs (AMD EPYC).", "Our DFT code, r²SCAN+SOC single point with density of states (8 atoms, 250 k-points, 2,000-point k-mesh for the density of states): 23 s on 16 vCPUs (AMD EPYC).", "Together these used 14 vCPU-minutes."]}}